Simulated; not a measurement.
{"formula": "PuAu2Zn3", "space_group": "P6/mmm", "property": "orbital make-up of the electronic states", "method": {"name": "r²SCAN, with Löwdin's projections of the states", "program": "our DFT code", "known_error": "In our tests on 61 crystals, our DFT code and VASP agreed within 0.05 eV on a centre and 1 point on a share nine times in ten, but another choice of orbitals often changes a share by 10 to 60% of itself, and typically moves a centre by 0.1 eV, or by 0.3 for an early metal's d and 0.7 for a metal's p."}, "notes": ["Our DFT code projects the states on free atoms' orbitals, made orthogonal by Löwdin's method, and our own script averages over energy, so counts and shares are approximate.", "A shell's centre is the mean energy of the middle 80% of its filled states, over all its element's atoms, and its marks are the means around their 10% and 90% points. Its count includes its share of the bonds, so a formally empty shell has one too.", "In our tests against measurement (in arXiv:1505.05245 and arXiv:2007.11150), r²SCAN put the d states of Zn and Cd 1.6 to 3.2 eV too high.", "Energies are from the Fermi level, and states are counted down to −12 eV, or −17 for Pu 6d and Zn 3d. A shell may have gaps between its marks, so its centre is a mean and needn't be a level. Weight in a distant band can pull a mark far out, and the centre too.", "In reality the 5f states of Pu are much changed by spin–orbit coupling and by correlation, which are left out, so their figures are only a rough guide.", "Densities of states are of both spins, and are converged to about 5%, except beside narrow peaks and in dips. Those at the Fermi level are averaged over about 0.1 eV, so beside a steep edge they take in its tail.", "The rest of the states lies in shells that aren't named, such as most elements' outer s, or in no orbital, as between the atoms. Most metals' empty p shells aren't projected on, so their neighbours' counts and shares take in part of that weight.", "The d shell of Pu is wide enough to take in part of the neighbours' states, so its weight in the filled states and at the Fermi level can be too high.", "These states are calculated without spin–orbit coupling, which would split Au 5d.", "The remaining notes are on the crystal's structure and ground state.", "A partly filled 5f shell has several states in r²SCAN, and a calculation can end in one that is up to 0.1 eV per atom above the lowest, with another gap and another ranking of the magnetic orders. In our tests, r²SCAN's volumes for metals with moments on plutonium ran from 6% too small to 10% too large.", "The ground state's moments on plutonium are the spins alone, without the orbital moments that spin–orbit coupling brings. The real moments on plutonium, and their order, may be quite different, and in many such metals they vanish.", "DFT can miss strong correlation in the 5f bands of plutonium, so the real states at the Fermi level may be quite different.", "r²SCAN can give a metal moments that are too large, or that the real one lacks, and can choose the wrong order."], "caution": "The crystal's structure or ground state is in some doubt; see the notes after the results.", "structure": {"cell": {"a": 5.413, "c": 4.385}, "sites": [["Pu", "1a", 0, 0, 0], ["Au", "2c", "1/3", "2/3", 0], ["Zn", "3g", 0.5, 0, 0.5]], "relaxed_in": "r²SCAN", "starting_structure": "a calculated one from the Alexandria database"}, "values": {"filled_shells": {"Pu 6d": {"electrons_per_atom": 2.9, "centre_eV": -3.08, "lower_mark_eV": -7.4, "upper_mark_eV": -0.4}, "Pu 5f": {"electrons_per_atom": 5.5, "centre_eV": -0.89, "lower_mark_eV": -1.9, "upper_mark_eV": -0.2}, "Au 5d": {"electrons_per_atom": 9.7, "centre_eV": -5.24, "lower_mark_eV": -6.8, "upper_mark_eV": -3.9}, "Zn 3d": {"electrons_per_atom": 10.0, "centre_eV": -7.66, "lower_mark_eV": -8.2, "upper_mark_eV": -6.9}}, "states_at_the_fermi_level_per_eV_per_atom": 1.04, "mean_states_per_eV_per_atom_in_ranges_from_the_fermi_level": {"−1.5 to 0 eV": 0.83, "−0.3 to 0 eV": 0.75, "0 to 0.3 eV": 0.76, "0 to 1.5 eV": 0.52}, "shares_at_the_fermi_level_percent": {"Pu 5f": 65, "Pu 6d": 11, "Au 5d": 3, "the rest": 20}, "states_at_the_fermi_level_per_eV_per_atom_of_its_element": {"Pu 6d": 0.71, "Pu 5f": 4.05, "Au 5d": 0.082, "Zn 3d": 0.009}}, "ground_state": {"method": "r²SCAN", "program": "our DFT code", "energy_above_hull_meV_per_atom": 0, "magnetic_order": "ferromagnetic", "kind_of_order_is_decided_in_this_method": false}, "notes_on_the_results": {"notes": ["Within 1.5 eV of the Fermi level the density of states, per eV and atom and averaged over about 0.1 eV, is highest (1.92) at −0.85 eV. It stays above half of that from −0.97 to −0.68 eV. Within 1.5 eV of the Fermi level it is lowest (0.27) at the upper end of that range.", "The remaining notes are on the crystal's structure and ground state.", "The magnetic order is undecided, since the lowest states are too close to rank with confidence.", "Spin–orbit coupling takes the ground state's density of states at the Fermi level from 1.04 to 0.77 per eV per atom. So large a change may come from a sharp peak, and is then unreliable."]}, "run_times": {"this_property": ["Our DFT code, r²SCAN single point with density of states, 2 runs (6 atoms, 2,940-point k-mesh for the density of states, spin-polarised): 26 s (8×8×8 k-mesh) and 58 s (12×12×12 k-mesh) on 16 vCPUs (Intel Xeon)."]}}